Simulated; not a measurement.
{"material": "amorphous As₄₈Si₁₀Te₄₂", "family": "chalcogenide glasses", "design": {"Ge": 0, "As": 48, "Sb": 0, "Si": 10, "Ga": 0, "chalcogens": {"Te": 100}}, "nominal_atomic_percent": {"As": 48, "Si": 10, "Te": 42.0}, "method": "A learned potential (a NEP fitted to r²SCAN-D3) cooled 16 melts of about 400 atoms from 1400 K at 0.5 K/ps in LAMMPS. The melts were cooled under 0.1 GPa, which was then released. The densities and neighbours are the potential's, at 300 K, over the 16 that stayed amorphous. The mean coordination counts an atom's neighbours, which lie within 1.18 times the sum of the covalent radii. The neighbours are counted in the same way. The rest are means over small cells, which the potential quenched faster. r²SCAN-D3 in the DFT code relaxed the atoms without spin, in a cell whose volume the potential had set, and HSE06 was run on the result. A gap lies between a cell's highest filled and lowest empty levels at Γ. The gap without tail states leaves about four orbitals per hundred atoms out of each band. The formation energy is from the elements' crystals, with no correction. The quench is many orders of magnitude faster than any real melt's, and the glass has no hydrogen or pores, so a deposited film may be denser or lighter. This composition may crystallise or unmix when it is really melted. In tests r²SCAN-D3 lowered the potential's resting cells by 20 to 75 meV/atom, so the potential's structures are approximate.", "check_against_measurements": {"summary": "This method's density was compared with 44 bulk chalcogenide glasses. It was 5% low on average and 12% low at worst, and a change between any two was off by 4.4% (root mean square). Between like glasses of one series it did no better than keeping the volume of an atom constant. The error follows the composition, for a reason that is unchecked. Ge–As–Se glasses with at most 25% Ge and at least 60% Se were 6 to 10% too light and GeS₂ 12%, while selenides with 33 to 40% Ge were within 2%, glasses with Ga within about 3%, and tellurides 0 to 5% too light. The number density is the same quantity over the known mean mass, so it has the same errors. No deposited film was compared, and nor was any gap, formation energy or coordination number.", "properties": {"density": {"bar": "met", "least_change_taken_as_resolved": "13%"}, "number density": {"bar": "met", "least_change_taken_as_resolved": "13%"}}}, "density_g_per_cm3": {"mean": 4.911, "standard_error": 0.009}, "atoms_per_nm3": {"mean": 32.019, "standard_error": 0.059}, "mean_coordination": {"mean": 2.738, "standard_error": 0.005}, "formation_energy_ev_per_atom": {"mean": 0.088, "standard_error": 0.004}, "r2scan_gap_ev": {"mean": 0.618, "standard_error": 0.104}, "r2scan_gap_without_tail_states_ev": {"mean": 1.146, "standard_error": 0.051}, "hse06_gap_ev": {"mean": 0.883, "standard_error": 0.143}, "hse06_gap_without_tail_states_ev": {"mean": 1.497, "standard_error": 0.063}, "each_glass_density_g_per_cm3": [4.846, 4.897, 4.959, 4.926, 4.954, 4.923, 4.882, 4.916, 4.95, 4.928, 4.881, 4.856, 4.966, 4.881, 4.889, 4.918], "neighbours": {"As": {"As": {"number": 1.611, "distance_angstrom": 2.508}, "Si": {"number": 0.434, "distance_angstrom": 2.403}, "Te": {"number": 1.0, "distance_angstrom": 2.676}}, "Si": {"As": {"number": 2.083, "distance_angstrom": 2.403}, "Si": {"number": 0.072, "distance_angstrom": 2.365}, "Te": {"number": 1.845, "distance_angstrom": 2.541}}, "Te": {"As": {"number": 1.142, "distance_angstrom": 2.676}, "Si": {"number": 0.439, "distance_angstrom": 2.541}, "Te": {"number": 0.507, "distance_angstrom": 2.886}}}, "small_cells": {"asked": 6, "relaxed": 6, "with_hse06": 6, "whose_relaxation_ended_early": 0, "with_crystalline_order": 0}, "run_times": ["a learned potential's quench at 0.5 K/ps in LAMMPS, 4 melts to a run, 4 runs (400 atoms): 5,954 to 6,341 s each on 4 vCPUs (AMD EPYC).", "a learned potential's quench of 6 small cells in LAMMPS (79 atoms): 211 s on 4 vCPUs (AMD EPYC).", "r²SCAN-D3 relaxation, 6 runs (79 to 80 atoms): 232 to 678 s each on 16 vCPUs (Intel Xeon).", "r²SCAN-D3 single point, 6 runs (79 to 80 atoms): 11 to 27 s each on 16 vCPUs (AMD EPYC, Intel Xeon).", "HSE06 single point, 6 runs (79 to 80 atoms): 32 to 94 s each on 16 vCPUs (AMD EPYC, Intel Xeon)."]}